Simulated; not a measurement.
{"formula": "Rb2SmYSe4", "space_group": "P2/m", "property": "effective masses", "method": {"name": "r²SCAN+rVV10 without spin–orbit coupling or phonons, as the bare bands' conductivity masses, averaged over each edge's carriers at 300 K", "program": "Our DFT code and BoltzTraP2 26.3.1", "known_error": "We have no test with 4f electrons in the core, and in our tests against HSE06 with spin–orbit coupling, r²SCAN's mean masses were 8% off for the electrons of 12 semiconductors and 13% off for the holes of nine, which were mostly too light."}, "notes": ["A carrier's mass is the harmonic mean over directions.", "The distance to the next band is the least at one k-point, among the states within 0.1 eV of the edge.", "Real 4f levels, which are left out, can lie within the gap, and then take the place of a band edge.", "Spin–orbit coupling splits a degenerate valence top, and can make the holes' density-of-states mass lighter.", "The remaining notes are on the crystal's structure and ground state.", "Sm is calculated as trivalent, with its 4f electrons held in the core, so their moment and levels are left out. Its PAW file is pslibrary's, regenerated with an added f projector that was set by agreement with VASP.", "Sm's empty 4f level may really lie below the conduction band, and narrow the gap.", "The gap in r²SCAN+rVV10 is usually too narrow, unless a real 4f level lies inside it."], "structure": {"cell": {"a": 7.342, "b": 4.239, "c": 8.272, "beta": 107.2}, "sites": [["Rb", "1a", 0, 0, 0], ["Rb", "1e", 0.5, 0.5, 0], ["Sm", "1f", 0, 0.5, 0.5], ["Y", "1g", 0.5, 0, 0.5], ["Se", "2m", 0.2375, 0, 0.7004], ["Se", "2n", 0.2711, 0.5, 0.3014]], "relaxed_in": "r²SCAN+rVV10", "starting_structure": "a calculated one from the Alexandria database"}, "values": {"electron_mass_mₑ": 0.55, "electron_masses_by_direction_mₑ": {"along b": 0.47, "along a": 0.5, "normal to the ab plane": 0.71}, "electron_density_of_states_mass_mₑ": 1.3, "effective_density_of_conduction_states_at_300_K_per_cm3": 3.5e+19, "conduction_bottom_at": "Γ", "distance_to_the_next_conduction_band_eV": 0.0, "hole_mass_mₑ": 0.73, "hole_masses_by_direction_mₑ": {"along b": 0.53, "along a": 0.53, "normal to the ab plane": 3.3}, "hole_density_of_states_mass_mₑ": 1.4, "effective_density_of_valence_states_at_300_K_per_cm3": 4.4e+19, "valence_top_at": "Γ", "distance_to_the_next_valence_band_eV": 0.0}, "ground_state": {"method": "r²SCAN+rVV10", "program": "our DFT code", "energy_above_hull_meV_per_atom": 2, "magnetic_order_without_4f_moments": "none"}, "notes_on_the_results": {"notes": ["Two bands meet at the valence top, to within 5 meV."]}, "run_times": {"this_property": ["Our DFT code, r²SCAN+rVV10 single point with band energies (8 atoms, 36 k-points, bands at 64 k-points): 24 s on 4 vCPUs (Intel Xeon).", "Our DFT code, r²SCAN+rVV10 single point with band energies, 5 runs (8 atoms, 36 k-points): from 6 s (bands at 127 k-points) to 20 s (bands at 320 k-points) on 16 vCPUs (Intel Xeon), summing to 61 s.", "BoltzTraP2, band interpolation and Boltzmann transport (8 atoms, 5 bands, 695 irreducible k-points): 27 s on 4 vCPUs (AMD EPYC).", "Together these used 20 vCPU-minutes."]}}